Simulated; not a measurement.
{"formula": "K2CeCoO4", "space_group": "I-4", "property": "band gap", "method": {"name": "HSE06, without phonons or spin–orbit coupling", "program": "dft", "known_error": "In our tests on 44 magnetic insulators of 3d metals, HSE06 missed the measured gap, mostly an edge of absorption, by 0.7 eV on average, and was usually too wide."}, "notes": ["Whether the gap is direct is judged in the zone of the magnetic cell, which is twice as large as the crystal's primitive cell and folds its bands.", "Excitations within a partly filled d shell can absorb light far below this gap.", "The remaining notes are on the crystal's structure and ground state.", "r²SCAN+U can choose the wrong magnetic order, or give one to a crystal that really has none."], "structure": {"cell": {"a": 6.051, "c": 7.578}, "sites": [["K", "2a", 0, 0, 0], ["K", "2c", 0, 0.5, 0.25], ["Ce", "2b", 0, 0, 0.5], ["Co", "2d", 0, 0.5, 0.75], ["O", "8g", 0.1658, 0.2546, 0.64]], "relaxed_in": "r²SCAN+U (U = 1 eV on Ce and 2.3 eV on Co)", "starting_structure": "a calculated one from the Alexandria database"}, "values": {"band_gap_eV": 2.77, "gap_type": "indirect", "least_direct_gap_eV": 2.84, "sizes_of_the_largest_moments_within_atomic_spheres_μB": {"Co": 2.5}}, "ground_state": {"method": "r²SCAN+U", "program": "dft", "energy_above_hull_meV_per_atom": 130, "band_gap_eV": 1.57, "magnetic_order": "antiferromagnetic"}, "run_times": {"this_property": ["HSE06 single point (16 atoms, 32 k-points, spin-polarised): 2.1 min on 16 vCPUs (Intel Xeon)."]}}